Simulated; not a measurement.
{"formula": "Ag2PdF5", "space_group": "Immm", "property": "band gap", "method": {"name": "HSE06, without phonons or spin–orbit coupling", "program": "dft", "known_error": "In our one test on a magnet of a 4d or 5d metal HSE06's gap was about 2 eV wider than the measured one, and in 44 magnetic insulators of 3d metals it missed by 0.7 eV on average."}, "notes": ["Whether the gap is direct is judged in the zone of the magnetic cell, which is twice as large as the crystal's primitive cell and folds its bands.", "The remaining notes are on the crystal's structure and ground state.", "r²SCAN can choose the wrong magnetic order, or give one to a crystal that really has none."], "values": {"band_gap_eV": 2.41, "gap_type": "indirect, but nearly direct", "least_direct_gap_eV": 2.42, "sizes_of_the_largest_moments_within_atomic_spheres_μB": {"Pd": 0.56}}, "structure": {"cell": {"a": 4.191, "b": 5.411, "c": 9.954}, "sites": [["Ag", "4i", 0, 0, 0.3549], ["Pd", "2a", 0, 0, 0], ["F", "2b", 0, 0.5, 0.5], ["F", "8l", 0, 0.2535, 0.1412]], "relaxed_in": "r²SCAN", "starting_structure": "a calculated one from the Alexandria database"}, "ground_state": {"method": "r²SCAN", "program": "dft", "energy_above_hull_meV_per_atom": 7, "band_gap_eV": 0.75, "magnetic_order": "antiferromagnetic"}, "notes_on_the_results": {"notes": ["The remaining notes are on the crystal's structure and ground state.", "The crystal's relaxation began in space group C2/m with 8 atoms in the primitive cell, and ended within 0.03 Å of the higher symmetry of space group Immm.", "The crystal lies 7 meV per atom above another structure of this formula, one from Alexandria in space group C2/c."]}, "run_times": {"this_property": ["HSE06 single point with band energies (16 atoms, 48 k-points, bands at 8 k-points, spin-polarised): 70 s on 16 vCPUs (AMD EPYC)."]}}